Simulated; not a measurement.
{"material": "amorphous Ta₄₃Zr₄₃Y₁₄ oxide", "nominal_atomic_percent": {"O": 68.2, "Ta": 13.67, "Y": 4.45, "Zr": 13.67}, "how_its_cells_were_made": "The learned potential PET-MAD-S 1.6 cooled 6 melts of about 100 atoms (starting temperature 4000 to 4500 K) at 89 to 99 K/ps, with its pressure corrected to DFT's, to 45% of their starting temperature, and then to 300 K in a few ps. VASP, in r²SCAN+rVV10 without spin, then relaxed each glass's atoms and volume at 0 K. Springs kept the hot anions from pairing. So fast a quench leaves more disorder than a real glass has, and the composition may really crystallise or unmix.", "cell": "Number 6 of 6. One cell's values scatter about the glass's.", "atoms_in_the_cell": {"O": 69, "Ta": 14, "Y": 4, "Zr": 14}, "structure": {"method": "A learned potential's quench, last relaxed in r²SCAN+rVV10 by our DFT code.", "cubic_cell_side_angstrom": 10.879, "positions_angstrom": {"O": [[10.34, 6.54, 9.03], [5.78, 1.61, 10.51], [3.14, 3.42, 7.57], [10.1, 6.29, 5.97], [5.51, 6.48, 7.97], [0.31, 4.33, 8.33], [1.91, 3.25, 2.08], [5.92, 2.94, 7.94], [9.37, 10.11, 6.23], [2.35, 5.69, 8.87], [9.76, 2.78, 6.92], [5.57, 9.84, 2.74], [2.37, 10.34, 6.56], [4.56, 4.55, 9.64], [8.21, 4.95, 8.1], [6.79, 6.71, 10.34], [0.93, 1.68, 8.51], [2.66, 8.56, 1.57], [5.89, 9.75, 8.12], [8.01, 2.06, 1.67], [7.53, 3.99, 5.96], [10.64, 5.48, 3.23], [6.15, 6.94, 4.82], [3.72, 6.77, 10.81], [5.18, 9.03, 0.03], [9.94, 1.03, 0.38], [6.64, 1.83, 3.87], [0.44, 3.67, 10.78], [1.54, 5.68, 1.15], [8.53, 9.12, 9.12], [8.07, 7.82, 6.77], [3.16, 10.65, 0.17], [3.91, 4.62, 1.22], [1.38, 8.1, 10.22], [2.81, 6.39, 6.65], [7.16, 10.54, 0.5], [1.12, 1.65, 5.84], [8.41, 10.44, 3.14], [5.23, 6.71, 2.0], [3.44, 2.66, 4.6], [0.23, 7.98, 2.3], [10.41, 2.86, 2.78], [6.57, 4.32, 0.94], [8.2, 4.55, 3.35], [0.94, 4.45, 5.95], [4.0, 0.78, 8.45], [9.59, 5.3, 0.84], [4.37, 8.55, 5.96], [6.98, 9.8, 5.31], [8.23, 0.93, 8.57], [2.79, 10.52, 3.51], [0.12, 8.3, 7.44], [9.38, 1.56, 4.5], [9.48, 8.09, 0.27], [2.76, 7.74, 3.86], [7.33, 1.35, 6.41], [4.64, 0.59, 5.94], [8.85, 7.8, 4.07], [0.57, 10.7, 2.27], [0.22, 10.25, 9.37], [5.45, 3.98, 3.51], [4.92, 4.95, 6.13], [3.28, 5.29, 3.67], [2.95, 2.59, 10.27], [8.44, 3.12, 9.64], [7.6, 7.9, 1.87], [4.48, 1.85, 2.04], [3.35, 8.94, 8.66], [0.41, 9.0, 4.77]], "Ta": [[10.56, 8.43, 9.58], [1.47, 9.16, 3.14], [4.2, 9.89, 7.2], [8.05, 2.88, 7.65], [9.74, 8.16, 5.72], [7.79, 0.59, 4.67], [1.26, 3.01, 7.19], [7.02, 3.45, 2.56], [0.22, 4.31, 1.82], [4.01, 5.32, 7.85], [5.47, 5.79, 0.38], [3.27, 8.75, 10.53], [4.59, 2.29, 9.23], [3.67, 3.37, 2.82]], "Y": [[1.22, 1.05, 10.58], [0.39, 10.75, 7.23], [5.49, 2.79, 5.64], [9.79, 3.95, 4.86]], "Zr": [[7.39, 8.61, 10.79], [0.78, 6.13, 7.34], [6.79, 8.54, 3.65], [9.47, 7.01, 2.16], [9.8, 0.9, 2.45], [5.11, 0.02, 1.14], [8.07, 1.3, 10.58], [2.86, 0.77, 5.06], [4.07, 6.69, 5.05], [7.68, 10.05, 7.48], [3.11, 6.61, 2.1], [2.47, 4.56, 10.57], [9.7, 4.74, 9.72], [7.02, 6.01, 6.71]]}}, "density": {"method": "The volume that VASP's r²SCAN+rVV10 gave after the learned potential's quench.", "known_error": "It was 4% from the measured density (root mean square) in 45 oxide glasses and dense films.", "g_per_cm3": 6.8}, "thermal_conductivity": {"method": "Calculated by the harmonic theory of Allen and Feldman, in r²SCAN+rVV10 without spin, by our plane-wave PAW DFT code. That relaxed the cell's atoms again at its volume, to 0.003 eV/Å, and found its force constants by perturbation theory, at 500 eV and Γ. They were interpolated to 4×4×4 wavevectors, with the long-ranged forces of the Born charges. A mode's diffusivity sums its couplings to the others by the heat flux, and we gave that sum's delta function a Gaussian's standard deviation of 1.1 meV, which is four spacings of the lower half of the modes. The modes have Bose–Einstein statistics, and the structure is frozen at every temperature. Anharmonicity, the long free paths of sound waves, any electrons' heat and a film's interfaces are left out.", "known_error": "It usually reads low, and it failed its check on films. For about 55 bulk oxide glasses at room temperature, it gave a median 0.8 of the measured value, and 0.65 to 1.1 for eight in ten. About a quarter of those were measured as diffusivities, which we multiplied by our own heat capacities. For 19 oxide and nitride films the median was 0.8 too, but that range was 0.5 to 1.6, and it predicted the changes between one laboratory's films no better than assuming none. In–Zn and In–Ga–Zn oxides read 0.45 to 0.75, and no oxide of Hf or Zr could be checked. Other temperatures are nearly unchecked, and the cold values can be much lower still, as Si₃N₄'s was at 100 K.", "at_300_k_w_per_m_k": 0.851, "along_x_y_and_z_at_300_k_w_per_m_k": [0.809, 0.863, 0.881], "by_temperature_w_per_m_k": {"100 K": 0.419, "150 K": 0.585, "200 K": 0.704, "250 K": 0.79, "300 K": 0.851, "400 K": 0.928, "500 K": 0.971, "600 K": 0.996}}, "dielectric_response": {"method": "Perturbation theory in r²SCAN+rVV10 by our DFT code, on a shifted 2×2×2 mesh, with the ions' part from the harmonic modes at Γ. One soft mode can dominate that part in a cell.", "known_error": "These weren't themselves checked against measurements. In 356 oxide cells both constants were a median 2% above those of a method in VASP, whose static constant erred by about 25% against measured oxides. That one was 1.6 to 1.8 times too high for five of nine films with much La or Zr, and only 0.4 to 0.6 of the four highest measured constants, those of Nb₂O₅, SrTa₂O₆, LaLuO₃ and a bismuth borate.", "electronic_dielectric_constant": 4.56, "static_dielectric_constant": 22.3, "mean_born_charges_e": {"O": -2.55, "Ta": 6.17, "Y": 4.08, "Zr": 5.23}}, "run_times": ["r²SCAN+rVV10 relaxation, perturbation theory with a field and Allen–Feldman sums in our DFT code (101 atoms): 699 s on 16 vCPUs (AMD EPYC)."]}